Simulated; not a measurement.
{"step": "HfF4* + SiH3* → HfF3* + SiH3F*", "face": "HfSi(210)", "about": "Part of a network of reactions for the thermal atomic layer deposition of HfSi on itself. The slab was cut from the crystal at rev-vdW-DF2's lattice (a = 6.878, b = 3.778, c = 5.234 Å), and is 6.0 Å thick, with its lowest 42% of atoms held and Si outermost. In rev-vdW-DF2 it had the lowest surface energy of 39 endings of 9 low-index faces that aren't polar, each in its smallest cell, at chemical potentials midway between those of the film's equilibria with its two neighbouring solids. In rev-vdW-DF2's tests of this slab with Cl, CO and an adatom, a finer k-mesh than the energies' moved an energy of adsorption by up to 0.004 eV (0.2%), a wider cell (where the site was the same) by 0.009 eV (0.5%), and more held layers by 0.07 eV (4.1%), where the percentages are of those energies' mean size.", "method": "Plane-wave PAW DFT in our DFT code. rev-vdW-DF2 made the structures and vibrations, from starts that learned potentials proposed, and r²SCAN+rVV10, optB88-vdW and RPBE are single points on those structures. optB88-vdW is close kin to rev-vdW-DF2, so their agreement shows little, and RPBE has no dispersion, so it binds large fragments too weakly. A star marks what is adsorbed. Each fragment is alone in its cell on a clean face, where a film that grows is crowded and rough. Energies are electronic, with no zero-point energy unless they say so. The slab is Hf24Si24, with its lowest 20 atoms held, in a cell of 1.07 nm² by 22.5 Å, with a dipole correction. Its k-mesh is 2×2 shifted for structures and 3×3 for energies, which are extrapolated from a Gaussian smearing of 0.2 eV. Each energy had a search for lower electronic states. rev-vdW-DF2's also tested for a magnet, and the other methods have spin only where it found one. Wavenumbers are with the slab held still, so by the reduced mass the stretch of a bond to one of its atoms is too low, by up to about half where that atom is much the lighter. Reactants and products are each at their lowest found, and apart, from runs that aren't among those timed here. For a metal complex that any cycle doses, a whole silane, H2, O2, O3 and N2O, that is only among the forms in which it lands from the gas. Atoms count as bonded within 1.22 times the sum of their covalent radii plus 0.1 Å, and hollows of different stacking aren't told apart.", "search": "The learned potential PET-MAD began 18 scans and 40 guesses with the bonds half made, and refined the lowest, which it also tried at 24 other places. Another learned potential climbed from 32 copies of the lowest tops. DFT tried 1 of the lowest paths, and a lower one may exist. Moves between sites and conformers are taken to be faster than the step. One calculator jumped between all these structures, which is the likely cause of any warning on its trajectory's energy.", "known_errors": ["Against 15 barriers of small molecules on Ru, Rh, Ir and NiAl, derived from measurements (three are those of functionals that match molecular beams, one of them RPBE), the mean absolute error was 0.41 eV (46% of the mean size) in rev-vdW-DF2, 0.50 (55%) in r²SCAN+rVV10, 0.35 (39%) in optB88-vdW and 0.16 (18%) in RPBE. On average rev-vdW-DF2 put the 7 from the gas 0.56 eV (77%) too low, the 5 splittings on the surface 0.29 eV (31%) too low and the 3 recombinations 0.28 eV (22%) too high. In rev-vdW-DF2, 29 differences between them of over 0.2 eV (0.87 on average) were 58% off, and 86% had the right sign. So rev-vdW-DF2 missed our pass mark (0.2 eV and 25%, with differences under 50% off and 85% right in sign). RPBE met it. Trends between faces are barely tested. No measured case had a halogen, a precursor or a large ligand, or was on Mo or a silicide.", "In all 26 whole reactions that were checked against tabulated enthalpies (of metal halides, carbonyls and RuO₄), all four methods put the way from the gaseous precursor to the film too far uphill, by a mean 1.6 to 1.9 eV a molecule (47% to 57% of the mean size). Their spread doesn't show this error, and how it's shared among the steps is unknown.", "A random 162 steps were searched again on PET-MAD alone, about three times as hard and from another seed. In rev-vdW-DF2 its top was over 0.1 eV lower (about 14% of a typical barrier) in 24, and that much higher in 11. Only 10 of the lower ones were converged saddles that lead to the products, and those were at most 0.5 eV lower.", "As a test of the program alone, VASP made r²SCAN+rVV10 single points on the same structures for 1099 steps of smaller fragments without spin. Its barriers differed from our DFT code's by a mean 0.004 eV (0.6% of their mean size), and by at most 0.03."], "outcome": "The top is a saddle that was converged on DFT's forces, with a negative curvature along its mode. DFT relaxations from its two sides gave the structures before and after it. Those could stop at 0.05 eV/Å, so either may be a shelf and no true minimum.", "top_above_the_reactants_eV": {"rev-vdW-DF2": 0.95, "r²SCAN+rVV10": 1.05, "optB88-vdW": 0.99, "RPBE": 0.93, "range": "0.12 eV, 12% of their mean size (0.10 eV without RPBE)"}, "reaction_energy_eV": {"rev-vdW-DF2": 0.69, "r²SCAN+rVV10": 0.78, "optB88-vdW": 0.71, "RPBE": 0.43, "range": "0.35 eV, 54% of their mean size (0.09 eV without RPBE)", "signs": "agree"}, "rates": {"about": "By transition-state theory, at kT/h over the highest in free energy of the top and the two sides, with no tunnelling, diffusion or count of equivalent paths. Where two fragments meet, a constant is per site, and is to be multiplied by both coverages. The adsorbate's atoms vibrate harmonically on a rigid slab, with imaginary modes and those under 50 cm⁻¹ raised to that, which understates the entropy of what is loosely bound.", "°C": [200, 300, 400], "forward": {"rev-vdW-DF2_zero_point_change_to_the_top_eV": -0.01, "rev-vdW-DF2_prefactor_over_the_top_at_300_°C_per_s": "8.2e+12", "log10_rate_constant_per_s": {"rev-vdW-DF2": [2.9, 4.6, 5.9], "r²SCAN+rVV10": [1.9, 3.8, 5.2], "optB88-vdW": [2.4, 4.3, 5.6], "RPBE": [3.1, 4.8, 6.1], "range": [1.2, 1.0, 0.9], "range_without_RPBE": [1.0, 0.8, 0.7]}}, "backward": {"rev-vdW-DF2_zero_point_change_to_the_top_eV": -0.05, "rev-vdW-DF2_prefactor_over_the_top_at_300_°C_per_s": "1.6e+12", "log10_rate_constant_per_s": {"rev-vdW-DF2": [9.9, 10.3, 10.6], "r²SCAN+rVV10": [9.9, 10.3, 10.6], "optB88-vdW": [9.7, 10.1, 10.5], "RPBE": [7.4, 8.2, 8.9], "range": [2.5, 2.1, 1.7], "range_without_RPBE": [0.2, 0.2, 0.1]}}}, "in_rev-vdW-DF2": {"apart": {"HfF4*": "Hf to 3 Hf and 2 Si; F to 1 Hf (×3)", "SiH3*": "Si to 2 Hf and 1 Si; H to 1 Hf (×2)", "HfF3*": "Hf to 3 Hf and 2 Si; F to 1 Hf (×2)", "SiH3F*": "Si to 2 Hf and 1 Si; H to 1 Hf (×2)"}, "along_the_path": {"before": {"eV_against_the_top_on_the_structures_mesh": -0.58, "parting_Hf1–F3_Å": 1.91, "forming_F3–Si6_Å": 3.51, "bonded": "Hf to 3 Hf and 2 Si; F to 1 Hf (×2); Si to 2 Hf and 2 Si; H to 1 Hf (×2)"}, "top": {"eV_against_the_top_on_the_structures_mesh": 0.0, "parting_Hf1–F3_Å": 2.04, "forming_F3–Si6_Å": 2.15, "bonded": "Hf to 3 Hf and 1 Si; F to 1 Hf (×2); Si to 2 Hf and 1 Si; H to 1 Hf (×2)"}, "after": {"eV_against_the_top_on_the_structures_mesh": -0.41, "parting_Hf1–F3_Å": 3.76, "forming_F3–Si6_Å": 1.63, "bonded": "Hf to 4 Hf and 2 Si; F to 1 Hf (×2); Si to 2 Hf; H to 1 Hf (×2)"}}, "at_the_top": {"bonds_to_the_slab_Å": {"Hf1–Si(s)": [2.79], "Hf1–Hf(s)": [3.23, 3.3, 3.45], "F2–Hf(s)": [2.14], "F5–Hf(s)": [2.15], "Si6–Hf(s)": [2.65, 2.73], "Si6–Si(s)": [2.73], "H7–Hf(s)": [2.09], "H9–Hf(s)": [1.9]}, "own_bonds_Å": {"Hf1–F2": 2.08, "Hf1–F3": 2.04, "Hf1–F4": 1.91, "Hf1–F5": 2.12, "Hf1–Si6": 3.33, "F3–Si6": 2.15, "Si6–H7": 1.61, "Si6–H8": 1.49, "Hf1–H9": 2.15, "Si6–H9": 1.78}, "bader_charge_e": -0.93, "bader_charges_e": {"Hf1": 2.39, "F2": -0.75, "F3": -0.76, "F4": -0.67, "F5": -0.76, "Si6": 1.49, "H7": -0.65, "H8": -0.61, "H9": -0.6}, "work_function_eV": {"clean": 4.4, "with_it": 4.89}, "d_band_centre_of_the_bonded_atoms_when_clean_eV": 1.39, "largest_move_of_a_slab_atom_Å": 0.23, "wavenumbers_cm-1": "167i 44 68 79 111 129 140 164 167 204 230 276 319 361 370 402 432 483 606 617 690 766 918 1164 1516 1618 2177", "structure_Å": "Hf1 0.00 0.00 1.81; F2 0.84 -1.90 1.79; F3 1.73 0.49 2.78; F4 -1.30 -0.58 3.09; F5 -1.03 1.86 1.83; Si6 2.82 1.72 1.40; H7 4.38 1.41 1.69; H8 2.56 2.77 2.42; H9 1.12 1.60 0.90; Si(s) -0.85 -0.13 -0.85; Hf(s) 1.59 1.09 -0.87; Hf(s) -1.38 2.42 -0.21; Hf(s) 0.97 -2.22 -0.32; Si(s) 3.18 3.37 -0.75; Hf(s) 4.89 1.32 -0.33"}}, "run_times": ["a search for a fragment's poses with the learned potential PET-MAD (53 atoms): 511 s on 16 vCPUs (AMD EPYC).", "a search for a step's saddles with the learned potential PET-MAD (57 atoms): 830 s on 16 vCPUs (AMD EPYC).", "rev-vdW-DF2 search for a saddle and its ends in our DFT code, with the learned potential PET-MAD choosing the steps (57 atoms): 715 s on 16 vCPUs (Intel Xeon).", "rev-vdW-DF2 relaxation of a slab in our DFT code (48 atoms): 69 s on 16 vCPUs (Intel Xeon).", "rev-vdW-DF2 single point on a slab in our DFT code, with a search for lower electronic states, 3 runs (48 to 57 atoms): 25 to 248 s each on 16 vCPUs (AMD EPYC, Intel Xeon).", "r²SCAN+rVV10 single point on a slab in our DFT code, with a search for lower electronic states, 2 runs (48 to 57 atoms): 87 to 90 s each on 16 vCPUs (AMD EPYC).", "optB88-vdW single point on a slab in our DFT code, with a search for lower electronic states, 2 runs (48 to 57 atoms): 50 to 64 s each on 16 vCPUs (AMD EPYC).", "RPBE single point on a slab in our DFT code, with a search for lower electronic states, 2 runs (48 to 57 atoms): 24 to 42 s each on 16 vCPUs (AMD EPYC).", "searches for saddles and their ends with a learned potential, and not DFT (57 atoms): 22 s on one shared H100.", "rev-vdW-DF2 force constants of an adsorbate by finite differences in our DFT code, 2 runs (57 atoms): 371 to 477 s each on 16 vCPUs (AMD EPYC, Intel Xeon)."]}